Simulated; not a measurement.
{"formula": "Pt(NH3)2(NO2)2", "space_group": "C2/m", "property": "spin–orbit splittings at the band edges", "method": {"name": "r²SCAN with spin–orbit coupling", "program": "dft", "known_error": "In our tests on 11 semiconductors with no atom heavier than tellurium, r²SCAN's split-off energies were typically 5% under the measured ones (in Carrier and Wei, arXiv:cond-mat/0403409), while its gaps are usually too narrow, and its spin splittings have had only one test against measurement (Sakano et al., arXiv:1205.3005)."}, "notes": ["The bands, and so the gap, were made self-consistent with spin–orbit coupling, with no atom moved.", "The crystal has an inversion, which with time reversal keeps every level twofold, so no band's spins are split.", "Coordinates of k are in the reciprocal axes of the conventional cell.", "The remaining notes are on the crystal's structure and ground state.", "In a crystal of molecules, the gap in r²SCAN+rVV10 was typically 35 to 45% narrower than by G₀W₀ in our tests.", "With spin–orbit coupling a gap in r²SCAN+rVV10 is usually too narrow, so it needn't be nearer the real one than the gap without."], "values": {"r²SCAN_gap_without_the_coupling_eV": 2.57, "r²SCAN_gap_with_the_coupling_eV": 2.35, "valence_top_at": "zone-boundary point k = (0, 1, 0.5)", "conduction_bottom_at": "zone-boundary point k = (0, 0, 0.5)", "valence_spin_splitting_meV": 0, "valence_spin_splitting_coefficient_α_eV_Å": 0, "conduction_spin_splitting_meV": 0, "conduction_spin_splitting_coefficient_α_eV_Å": 0}, "structure": {"cell": {"a": 7.4, "b": 8.929, "c": 4.288, "beta": 96.98}, "sites": [["Pt", "2a", 0, 0, 0], ["O", "8j", 0.0987, 0.2949, 0.2039], ["N", "4g", 0, 0.2247, 0], ["N", "4i", 0.2493, 0, 0.2644], ["H", "4i", 0.3504, 0, 0.1223], ["H", "8j", 0.2333, 0.4072, 0.597]], "relaxed_in": "r²SCAN+rVV10", "starting_structure": "a calculated one from the Materials Project"}, "ground_state": {"method": "r²SCAN+rVV10", "program": "dft", "energy_above_hull_meV_per_atom": 278, "magnetic_order": "none"}, "notes_on_the_results": {"notes": ["Without the coupling, neither edge is a threefold level that lies clear of the other bands, so no split-off energy is given.", "The remaining notes are on the crystal's structure and ground state.", "The crystal's relaxation began in space group C2 with 15 atoms in the primitive cell, and ended within 0.03 Å of the higher symmetry of space group C2/m."]}, "run_times": {"this_property": ["r²SCAN single point (15 atoms, 75 k-points): 16 s on 4 vCPUs (Intel Xeon).", "r²SCAN single point (15 atoms, 288 k-points): 7 s on 16 vCPUs (AMD EPYC).", "r²SCAN single point with band energies (15 atoms, 75 k-points, bands at 154 k-points): 8 s on 16 vCPUs (AMD EPYC).", "r²SCAN single point with band energies, 2 runs (15 atoms, 75 k-points): 11 s (bands at 54 k-points) and 12 s (bands at 47 k-points) on 4 vCPUs (Intel Xeon).", "r²SCAN+SOC single point with band energies (15 atoms, 75 k-points, with a search for the band edges over many further k-points): 13 s on 16 vCPUs (Intel Xeon).", "Together these used 10 vCPU-minutes."]}}